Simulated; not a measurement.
{"formula": "Fe4Ni15Zn", "space_group": "P4/mmm", "property": "plasma frequency and Fermi velocity", "method": {"name": "r²SCAN", "program": "The DFT code and BoltzTraP2 26.3.1", "known_error": "In our tests on 28 metals, its plasma frequencies missed the measured ones by 13% in the median and were mostly too high, most of all in the magnets Fe and FeSn, at 1.7 and 2.6 times the measured."}, "notes": ["BoltzTraP2 interpolated the bands from 1600 irreducible k-points. The sums over the Fermi surface are at 300 K, without spin–orbit coupling. The plasma frequency is Drude's, unscreened. All electrons are taken to have one mean free path λ, which isn't calculated. Correlations that make electrons heavier are left out.", "These are the figures of the magnetic order that is given, and can change much with that order.", "The remaining notes are on the crystal's structure and ground state.", "r²SCAN can give a metal moments that are too large, or that the real one lacks, and can choose the wrong order."], "values": {"plasma_frequency_eV": 5.59, "rms_fermi_velocity_1e5_m_per_s": 5.08, "resistivity_times_mean_free_path_1e-16_ohm_m2": 10.4, "lowest_plasma_frequency_eV": 5.47, "highest_plasma_frequency_eV": 5.64, "resistivity_times_mean_free_path_along_best_axis_1e-16_ohm_m2": 9.81, "resistivity_times_mean_free_path_along_worst_axis_1e-16_ohm_m2": 11.9, "spin_polarisation_of_current_percent": 73}, "structure": {"cell": {"a": 3.519, "c": 17.544}, "sites": [["Fe", "2g", 0, 0, 0.199], ["Fe", "2g", 0, 0, 0.3998], ["Ni", "1c", 0.5, 0.5, 0], ["Ni", "2e", 0, 0.5, 0.5], ["Ni", "2h", 0.5, 0.5, 0.2013], ["Ni", "2h", 0.5, 0.5, 0.4003], ["Ni", "4i", 0, 0.5, 0.102], ["Ni", "4i", 0, 0.5, 0.3004], ["Zn", "1a", 0, 0, 0]], "relaxed_in": "r²SCAN", "starting_structure": "a calculated one from the Alexandria database"}, "ground_state": {"method": "r²SCAN", "program": "dft", "energy_above_hull_meV_per_atom": 0, "magnetic_order": "ferromagnetic"}, "notes_on_the_results": {"notes": ["The plasma frequency is 5.64 eV in the ab plane and 5.47 along c, with a root mean square of 5.59.", "The resistivity times λ is 9.81 × 10⁻¹⁶ Ω m² in the ab plane and 11.9 along c, with a harmonic mean of 10.4.", "The mean plasma frequency is 5.20 eV for the majority spin and 2.06 eV for the minority spin, which add in squares. In these sums the two spins have 0.15 and 0.36 states per eV and atom, with root-mean-square velocities of 8.79 and 2.22 × 10⁵ m/s. With one relaxation time, the current's spin polarisation is 73%, in favour of the majority spin."]}, "run_times": {"this_property": ["r²SCAN single point with band energies, 25 runs (20 atoms, 968 k-points, spin-polarised): from 52 s (bands at 112 k-points) to 3.9 min (bands at 178 k-points) on 16 vCPUs, summing to 42 min.", "BoltzTraP2, band interpolation and Boltzmann transport, 5 runs (20 atoms): from 27 s (34 bands, 56 irreducible k-points) to 55 s (38 bands, 1,600 irreducible k-points) on 4 vCPUs (AMD EPYC), summing to 3.1 min.", "Together these used 11 vCPU-hours."]}}